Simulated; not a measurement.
{"formula": "La2ZnIn3", "space_group": "Cm", "property": "orbital make-up of the electronic states", "method": {"name": "r²SCAN, with Löwdin's projections of the states", "program": "our DFT code", "known_error": "In our tests on 61 crystals, our DFT code and VASP agreed within 0.05 eV on a centre and 1 point on a share nine times in ten, but another choice of orbitals often changes a share by 10 to 60% of itself, and typically moves a centre by 0.1 eV, or by 0.3 for an early metal's d and 0.7 for a metal's p."}, "notes": ["Our DFT code projects the states on free atoms' orbitals, made orthogonal by Löwdin's method, and our own script averages over energy, so counts and shares are approximate.", "A shell's centre is the mean energy of the middle 80% of its filled states, over all its element's atoms, and its marks are the means around their 10% and 90% points. Its count includes its share of the bonds, so a formally empty shell has one too.", "In our tests against measurement (in arXiv:1505.05245 and arXiv:2007.11150), r²SCAN put the d states of Zn and Cd 1.6 to 3.2 eV too high.", "Energies are from the Fermi level, and states are counted down to −12 eV, or −17 for La 5d, Zn 3d, In 5s and In 5p. A shell may have gaps between its marks, so its centre is a mean and needn't be a level. Weight in a distant band can pull a mark far out, and the centre too.", "Densities of states are of both spins, and are converged to about 5%, except beside narrow peaks and in dips. Those at the Fermi level are averaged over about 0.1 eV, so beside a steep edge they take in its tail.", "The rest of the states lies in shells that aren't named, such as most elements' outer s, or in no orbital, as between the atoms. Most metals' empty p shells aren't projected on, so their neighbours' counts and shares take in part of that weight.", "The d shell of La is wide enough to take in part of the neighbours' states, so its weight in the filled states and at the Fermi level can be too high.", "The f shell of La is empty in the free atom, so its count is mixed in from other states, and its weight in the filled states and at the Fermi level depends much on the projection.", "These states are calculated without spin–orbit coupling, which would split In 5p.", "The remaining notes are on the crystal's structure and ground state.", "r²SCAN can give a metal moments that are too large, or that the real one lacks, and can choose the wrong order."], "values": {"filled_shells": {"La 5d": {"electrons_per_atom": 2.3, "centre_eV": -1.98, "lower_mark_eV": -5.9, "upper_mark_eV": -0.3}, "La 4f": {"electrons_per_atom": 0.1, "centre_eV": -1.4, "lower_mark_eV": -4.0, "upper_mark_eV": -0.2}, "Zn 3d": {"electrons_per_atom": 9.9, "centre_eV": -7.49, "lower_mark_eV": -7.6, "upper_mark_eV": -7.3}, "In 5s": {"electrons_per_atom": 1.1, "centre_eV": -5.95, "lower_mark_eV": -7.9, "upper_mark_eV": -2.9}, "In 5p": {"electrons_per_atom": 2.2, "centre_eV": -2.36, "lower_mark_eV": -6.0, "upper_mark_eV": -0.8}}, "states_at_the_fermi_level_per_eV_per_atom": 0.34, "mean_states_per_eV_per_atom_in_ranges_from_the_fermi_level": {"−1.5 to 0 eV": 0.57, "−0.3 to 0 eV": 0.33, "0 to 0.3 eV": 0.57, "0 to 1.5 eV": 0.78}, "shares_at_the_fermi_level_percent": {"La 5d": 58, "In 5p": 24, "La 4f": 6, "In 5s": 3, "the rest": 9}, "states_at_the_fermi_level_per_eV_per_atom_of_its_element": {"La 5d": 0.59, "La 4f": 0.065, "Zn 3d": 0.007, "In 5s": 0.024, "In 5p": 0.16}}, "structure": {"cell": {"a": 11.519, "b": 4.872, "c": 7.902, "beta": 133.3}, "sites": [["La", "2a", 0, 0, 0], ["La", "2a", 0.0668, 0, 0.5656], ["Zn", "2a", 0.3638, 0, 0.5521], ["In", "2a", 0.3708, 0, 0.1722], ["In", "2a", 0.6818, 0, 0.9658], ["In", "2a", 0.707, 0, 0.4096]], "relaxed_in": "r²SCAN", "starting_structure": "a guess, made by putting other elements into another crystal's structure, and relaxing or resizing it with learned potentials"}, "ground_state": {"method": "r²SCAN", "program": "our DFT code", "energy_above_hull_meV_per_atom": 13, "magnetic_order": "ferromagnetic"}, "notes_on_the_results": {"notes": ["Within 1.5 eV of the Fermi level the density of states, per eV and atom and averaged over about 0.1 eV, is highest (1.82) at the upper end of that range. Within 1.5 eV of the Fermi level it is lowest (0.32) at −0.05 eV."]}, "run_times": {"this_property": ["Our DFT code, r²SCAN single point with density of states (6 atoms, 9×9×9 k-mesh, 16×16×16 k-mesh for the density of states, spin-polarised): 3.3 min on 16 vCPUs (AMD EPYC)."]}}